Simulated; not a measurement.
{"formula": "V3AsN", "space_group": "Cmcm", "property": "altermagnetism and spin splitting", "method": {"name": "r²SCAN", "program": "dft", "known_error": "Its classing of a given order agreed with a second analysis for all 137 antiferromagnets in our tests, so it is as sure as the calculated order and structure."}, "notes": ["The remaining notes are on the crystal's structure and ground state.", "r²SCAN can give a metal moments that are too large, or that the real one lacks, and can choose the wrong order."], "values": {"is_altermagnet": false, "largest_spin_moment_within_a_sphere_μB": 0.93}, "structure": {"cell": {"a": 3.239, "b": 9.996, "c": 7.494}, "sites": [["V", "4c", 0, 0.0435, 0.25], ["V", "8f", 0, 0.3799, 0.0519], ["As", "4c", 0, 0.7412, 0.25], ["N", "4a", 0, 0, 0]], "relaxed_in": "r²SCAN", "starting_structure": "a calculated one from the Materials Project"}, "ground_state": {"method": "r²SCAN", "program": "dft", "energy_above_hull_meV_per_atom": 61, "magnetic_order": "antiferromagnetic"}, "notes_on_the_results": {"notes": ["In the calculated order, spins are opposed in all of the V2–V2 pairs at 2.52 Å and in all at 2.97 Å. An element's sites are numbered as they come in the structure. The real crystal's pattern can be another.", "It isn't an altermagnet, since an inversion takes one spin's atoms to the other's, which makes the two spins' bands the same at every k-point. None of the orders that were searched is one."]}}